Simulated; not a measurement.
{"step": "MoF6* + SiI3* → MoF5* + SiFI3*", "face": "hexagonal MoSi₂(10-11)", "about": "Part of a network of reactions for the thermal atomic layer deposition of MoSi2 on itself. The slab was cut from the crystal at rev-vdW-DF2's lattice (a = 4.612, c = 6.600 Å), and is 6.8 Å thick, with its lowest 45% of atoms held and Si outermost. In rev-vdW-DF2 it had the lowest surface energy, by only 0.7%, of 24 endings of 6 low-index faces that aren't polar, each in its smallest cell, at chemical potentials midway between those of the film's equilibria with its two neighbouring solids. In rev-vdW-DF2's tests of this slab with Cl, CO and an adatom, a finer k-mesh than the energies' moved an energy of adsorption by up to 0.02 eV (1.5%), a wider cell (where the site was the same) by 0.02 eV (1.3%), and more held layers by 0.03 eV (2.0%), where the percentages are of those energies' mean size. The solid MoSi2 of a cycle's reactions is the usual form, against which this one's static energy is +0.028 eV an atom in rev-vdW-DF2. The film is taken to be this form of the crystal, though it may grow in another, or be amorphous.", "method": "Plane-wave PAW DFT in our DFT code. rev-vdW-DF2 made the structures and vibrations, from starts that learned potentials proposed, and r²SCAN+rVV10, optB88-vdW and RPBE are single points on those structures. optB88-vdW is close kin to rev-vdW-DF2, so their agreement shows little, and RPBE has no dispersion, so it binds large fragments too weakly. A star marks what is adsorbed. Each fragment is alone in its cell on a clean face, where a film that grows is crowded and rough. Energies are electronic, with no zero-point energy unless they say so. The slab is Mo30Si70, with its lowest 45 atoms held, in a cell of 1.78 nm² by 25 Å, with a dipole correction. Its k-mesh is 2×2 shifted for structures and 2×2 shifted for energies, which are extrapolated from a Gaussian smearing of 0.2 eV. Each energy had a search for lower electronic states. rev-vdW-DF2's also tested for a magnet, and the other methods have spin only where it found one. Wavenumbers are with the slab held still, so by the reduced mass the stretch of a bond to one of its atoms is too low, by up to about half where that atom is much the lighter. Reactants and products are each at their lowest found, and apart, from runs that aren't among those timed here. For a metal complex that any cycle doses, a whole silane, H2, O2, O3 and N2O, that is only among the forms in which it lands from the gas. Atoms count as bonded within 1.22 times the sum of their covalent radii plus 0.1 Å, and hollows of different stacking aren't told apart.", "search": "The learned potential PET-MAD began 36 scans and 80 guesses with the bonds half made, and refined the lowest. Another learned potential climbed from 32 copies of the lowest tops. DFT tried 2 of the lowest paths, and a lower one may exist. Moves between sites and conformers are taken to be faster than the step. One calculator jumped between all these structures, which is the likely cause of any warning on its trajectory's energy.", "known_errors": ["Against 15 barriers of small molecules on Ru, Rh, Ir and NiAl, derived from measurements (three are those of functionals that match molecular beams, one of them RPBE), the mean absolute error was 0.41 eV (46% of the mean size) in rev-vdW-DF2, 0.50 (55%) in r²SCAN+rVV10, 0.35 (39%) in optB88-vdW and 0.16 (18%) in RPBE. On average rev-vdW-DF2 put the 7 from the gas 0.56 eV (77%) too low, the 5 splittings on the surface 0.29 eV (31%) too low and the 3 recombinations 0.28 eV (22%) too high. In rev-vdW-DF2, 29 differences between them of over 0.2 eV (0.87 on average) were 58% off, and 86% had the right sign. So rev-vdW-DF2 missed our pass mark (0.2 eV and 25%, with differences under 50% off and 85% right in sign). RPBE met it. Trends between faces are barely tested. No measured case had a halogen, a precursor or a large ligand, or was on Mo or a silicide.", "In all 26 whole reactions that were checked against tabulated enthalpies (of metal halides, carbonyls and RuO₄), all four methods put the way from the gaseous precursor to the film too far uphill, by a mean 1.6 to 1.9 eV a molecule (47% to 57% of the mean size). Their spread doesn't show this error, and how it's shared among the steps is unknown.", "A random 162 steps were searched again on PET-MAD alone, about three times as hard and from another seed. In rev-vdW-DF2 its top was over 0.1 eV lower (about 14% of a typical barrier) in 24, and that much higher in 11. Only 10 of the lower ones were converged saddles that lead to the products, and those were at most 0.5 eV lower.", "As a test of the program alone, VASP made r²SCAN+rVV10 single points on the same structures for 1099 steps of smaller fragments without spin. Its barriers differed from our DFT code's by a mean 0.004 eV (0.6% of their mean size), and by at most 0.03."], "outcome": "On the lowest proposed path DFT couldn't converge this step's saddle, so the barrier is only an estimate, which may be too high or too low. The top is no stationary point: DFT relaxed it with its reacting coordinates held where PET-MAD's path was highest, and with springs on any other bond within the adsorbate that was about to part. ", "in_rev-vdW-DF2": {"apart": {"MoF6*": "F to 1 Si (×2); F to 1 Mo", "SiI3*": "Si to 1 Mo and 2 Si; I to 1 Si; I to 1 Mo and 1 Si", "MoF5*": "Mo to 2 Mo and 2 Si; F to 1 Si (×3); F to 1 Mo", "SiFI3*": "no bond to the slab"}, "at_the_top": {"bonds_to_the_slab_Å": {"Mo1–Si(s)": [2.61], "F2–Si(s)": [1.8], "F7–Si(s)": [1.68], "Si9–Si(s)": [2.4]}, "own_bonds_Å": {"Mo1–F2": 2.21, "Mo1–F3": 1.88, "Mo1–F4": 1.88, "Mo1–F5": 1.86, "I8–Si9": 2.54, "Si9–I10": 2.51, "Si9–I11": 2.47}, "bader_charge_e": -1.76, "bader_charges_e": {"Mo1": 2.3, "F2": -0.82, "F3": -0.57, "F4": -0.62, "F5": -0.57, "F6": -0.55, "F7": -0.9, "I8": -0.41, "Si9": 1.09, "I10": -0.33, "I11": -0.37}, "work_function_eV": {"clean": 5.08, "with_it": 5.5}, "moment_of_the_cell_μB": 0.74, "largest_move_of_a_slab_atom_Å": 0.66, "structure_Å": "Mo1 0.00 0.00 2.59; F2 1.55 -1.01 1.37; F3 -1.26 0.22 3.96; F4 -1.00 1.44 1.91; F5 -0.35 -1.81 2.77; F6 1.54 0.57 3.41; F7 -2.67 -1.86 1.06; I8 -6.93 -3.88 2.88; Si9 -4.71 -2.92 2.09; I10 -5.03 -0.50 2.68; I11 -3.06 -3.93 3.63; Si(s) 0.35 -0.63 0.08; Si(s) -1.98 -2.07 -0.46; Si(s) -4.21 -4.23 0.14"}}, "notes": ["MoF6* is taken as it lands from the gas, with no full bond from its Mo to the slab. A form with one may be much lower, and may be the one in which it lands on another face.", "SiFI3* is taken as it lands from the gas, with no full bond from its Si to the slab. A form with one may be much lower, and may be the one in which it lands on another face.", "Whatever has over nine atoms other than H is in a wider cell than the rest. Each energy is taken against its own cell's clean slab.", "Past the top further bonds part, to give MoF5* + SiFI2* + I*, so the path doesn't end at the equation's products, and any backward rate follows only from detailed balance."], "notes_on_the_results": {"doubts": ["MoF6* moves an atom of the slab by 1.3 Å, so it doesn't simply lie on the face as that was cut.", "SiI3* moves an atom of the slab by 0.9 Å, so it doesn't simply lie on the face as that was cut.", "MoF5* moves an atom of the slab by 1.09 Å, so it doesn't simply lie on the face as that was cut."]}, "run_times": ["a search for a fragment's poses with the learned potential PET-MAD (107 atoms): 960 s on 16 vCPUs (AMD EPYC).", "a search for a step's saddles with the learned potential PET-MAD (111 atoms): 6,286 s on 16 vCPUs (Intel Xeon).", "rev-vdW-DF2 search for a saddle and its ends in our DFT code, with the learned potential PET-MAD choosing the steps (111 atoms): 13,002 s on 16 vCPUs (AMD EPYC).", "rev-vdW-DF2 relaxation of a slab in our DFT code (100 atoms): 159 s on 16 vCPUs (Intel Xeon).", "rev-vdW-DF2 single point on a slab in our DFT code, with a search for lower electronic states, 3 runs (100 to 111 atoms): 22 to 224 s each on 16 vCPUs (AMD EPYC).", "r²SCAN+rVV10 single point on a slab in our DFT code, with a search for lower electronic states, 2 runs (100 to 111 atoms): 117 to 390 s each on 16 vCPUs (AMD EPYC).", "optB88-vdW single point on a slab in our DFT code, with a search for lower electronic states, 2 runs (100 to 111 atoms): 34 to 186 s each on 16 vCPUs (AMD EPYC).", "RPBE single point on a slab in our DFT code, with a search for lower electronic states, 2 runs (100 to 111 atoms): 27 to 231 s each on 16 vCPUs (AMD EPYC).", "searches for saddles and their ends with a learned potential, and not DFT (111 atoms): 20 s on one shared H100.", "rev-vdW-DF2 force constants of an adsorbate by finite differences in our DFT code, 2 runs (111 atoms): 969 to 1,145 s each on 16 vCPUs (AMD EPYC, Intel Xeon)."]}